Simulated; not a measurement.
{"film": "amorphous GeO₂", "guest": "Ge", "charge": "0", "method": "Plane-wave PAW DFT in our DFT code, at Γ, in fixed periodic cells with one added atom of the guest. Many starts were proposed by a learned potential, and r²SCAN found every structure here, with a cutoff of 330 eV, coarse grids and a held total spin. Energies are single points at those structures, with a free spin and the program's search for lower electronic states, in r²SCAN, r²SCAN+rVV10 and PBEsol at 570 eV, and in HSE06 and DD-PBE0 at 510 eV. (The cutoffs are smooth, and the program's warnings quote their upper ends, 10% higher.) Another method may prefer another site, spin or path than r²SCAN's. DD-PBE0 is PBE0 with 1/ε∞ of exact exchange, here 0.4. A full shell with a wide gap was tested for a magnetic state only in r²SCAN. There is no spin–orbit coupling, and no thermal or zero-point term. A cell's highest filled and lowest empty Kohn–Sham levels are given where they lie at the guest, shifted for its images, which can put them outside the gap.", "cells": "The film is modelled by 6 periodic cells, with no surface, which were chosen from 11 for a low energy and a wide gap. First the learned potential PET-MAD-S 1.6 quenched them from the melt at a median rate of about 60 K/ps, with springs to keep hot anions from pairing. r²SCAN, in an earlier build of our DFT code, then aged each by keeping whichever of over 100 local disturbances lowered it, and r²SCAN+rVV10 relaxed it to zero stress. This record uses 2 of them.", "check_against_measurements": "This film and charge haven't been checked. In the method's main check, which it missed, singly charged ions' barriers in SiO₂ and As₂Se₃ were about a quarter too low. Six looser comparisons were from 56% too low to 31% too high, and four disputed or doubtful measurements were missed by factors of 2 to 9.", "known_errors": "Cells' barriers scatter by a median 21% of their mean. A missed chain leaves a barrier too high, and a missed site too low. Searched twice as hard from another seed, 11 barriers under 2.8 eV moved by a mean of 7% (37% at worst). Higher ones are usually too high: 11 moved by a mean of 12% (39% at worst), mostly downwards. The RPA, at r²SCAN's structures, differed from 113 full shells' barriers by a mean of 4%, and VASP's r²SCAN from 14 barriers by 1%. In cells four times as large, 9 barriers at charge +1 moved by a mean of 1.4%, and 3 other saddles weren't found again. Real films have rarer and deeper traps, and other defects, than a few small cells do.", "film_alone": {"atoms_in_a_cell": {"Ge": 36, "O": 72}, "density_g_per_cm3": 3.45, "r²SCAN_permittivity_at_Γ_as_a_median_of_three_cells": {"static": 5.12, "optical": 2.5}, "gap_at_Γ_eV": {"r²SCAN": 4.08, "r²SCAN+rVV10": 4.04, "PBEsol": 3.39, "HSE06": 5.33, "DD-PBE0": 7.73}}, "definitions": "A cell's barrier is the highest top on the lowest chain of hops found that takes the guest from its lowest site to a site at least 10 Å away, and counts from the lowest site. The search, in r²SCAN, pulled the guest from the low sites in many directions, ran elastic bands between some of them, converged the saddles that mattered, and relaxed to both sides of each. The other methods were run only at the first site and r²SCAN's one or two highest tops, so they can miss their own highest. It's that atom's own barrier, with no field and no other defect. The charge is the whole cell's, and the barrier has no correction for its images. The film's strain energy is that of its atoms as they stand, with the guest taken away, over the untouched film. Its lasting change compares the last site with the first, each emptied and relaxed. Two of the film's atoms count as bonded up to 0.33 Å over their covalent radii's sum, unless both are Si, Ge, B or P and they share two or more N, O or C neighbours. A bond is listed as broken or made only if their distance also changes by over 0.5 Å, and a metal's contacts with metals, Si or Ge aren't listed.", "this_charge's_mean_energy_over_the_stablest_at_mid-gap_eV": {"r²SCAN": 0.0, "HSE06": 0.43}, "mean_barrier_eV": {"r²SCAN": 3.12, "r²SCAN+rVV10": 3.11, "PBEsol": 2.83, "HSE06": 3.21, "DD-PBE0": 3.52}, "methods_spread_percent_of_r²SCAN's": 22, "methods_agree_on_the_cells'_order": true, "rates": {"about": "log₁₀ of the rate a second of such a move, from each method's mean barrier, with an assumed prefactor of 10¹³ a second, no field, and the film and the charge unchanged. An error of 0.2 eV is 1.5 powers of ten at 400 °C.", "100 °C": {"r²SCAN": -29.1, "r²SCAN+rVV10": -29.0, "PBEsol": -25.2, "HSE06": -30.4, "DD-PBE0": -34.5, "r²SCAN's_slowest_and_fastest_cells": [-35.1, -23.3]}, "400 °C": {"r²SCAN": -10.4, "r²SCAN+rVV10": -10.3, "PBEsol": -8.2, "HSE06": -11.0, "DD-PBE0": -13.4, "r²SCAN's_slowest_and_fastest_cells": [-13.7, -7.1]}}, "by_cell": {"cell 1": {"search": "14 paths that a learned potential proposed, 200 pulls (62 of them drawing together atoms of the film that had lost a bond) and 11 bands met 193 sites and 45 converged saddles, in 13,276 force calls, of which the last 7,908 gained little or nothing.", "barrier_eV": {"r²SCAN": 3.56, "r²SCAN+rVV10": 3.56, "PBEsol": 3.22, "HSE06": 3.64, "DD-PBE0": 4.04}, "r²SCAN": {"lowest_site": {"film's_bonds_changed": {"broken": {"Ge–O": 1}}, "neighbours_Å": "O 1.78, O 2.06, O 2.08", "guest's_Bader_charge_e": 1.41, "cell's_moment_μB": 0, "highest_filled_level": {"over_the_film's_valence_edge_eV": 1.56, "share_on_the_guest": 0.1}, "film's_strain_energy_eV": 5.14, "atoms_within_3.6_Å_of_the_guest_xyz": "O -0.10 1.26 -1.26; O 1.96 0.35 0.53; O 1.07 -1.35 -1.17; Ge 2.66 -1.50 -0.03; O 0.45 -1.85 2.59; Ge 0.55 1.47 -2.83; O -3.12 0.53 -1.32; O -2.76 -1.95 0.59; Ge 2.80 0.98 1.93; Ge 1.23 -1.55 -2.94"}, "highest_top": {"distance_from_the_lowest_site_Å": 11.5, "film's_bonds_changed_since_then": {"broken": {"Ge–O": 6}, "made": {"Ge–O": 6}}, "neighbours_Å": "O 1.80, O 1.97", "guest's_Bader_charge_e": 1.4, "cell's_moment_μB": 0, "lowest_empty_level": {"over_the_film's_valence_edge_eV": 3.88, "share_on_the_guest": 0.5}, "film's_strain_energy_eV": 8.03, "atoms_within_3.6_Å_of_the_guest_xyz": "O -0.47 -1.29 1.17; O 1.70 0.46 0.88; O -2.28 -1.09 -0.82; O 1.38 1.62 -1.63; Ge -2.26 -1.29 0.94; Ge 2.42 1.74 -0.23; O -2.80 0.28 1.47; Ge 2.72 -0.42 2.19"}, "hops": [{"top_eV": 1.07, "neighbours_at_the_top_Å": "O 1.85, O 1.86, O 2.25", "next_site_eV": 0.46, "neighbours_there_Å": "O 1.85, O 2.00, O 2.05", "guest_moves_Å": 3.6, "film's_largest_move_Å": 2.8, "lesser_sites_passed": 1}, {"top_eV": 2.61, "top_is": "the highest point of a pull or a band, as no saddle converged", "neighbours_at_the_top_Å": "O 1.78, O 2.15", "next_site_eV": 1.09, "neighbours_there_Å": "O 1.80, O 2.01", "guest_moves_Å": 2.6, "film's_largest_move_Å": 1.5}, {"top_eV": 1.43, "neighbours_at_the_top_Å": "O 1.84, O 2.02, O 2.24", "next_site_eV": 0.79, "neighbours_there_Å": "O 1.83, O 1.89", "guest_moves_Å": 0.5, "film's_largest_move_Å": 1.6}, {"top_eV": 1.9, "neighbours_at_the_top_Å": "O 1.69, O 2.12", "next_site_eV": 1.17, "neighbours_there_Å": "O 1.79, O 1.86", "guest_moves_Å": 2.5, "film's_largest_move_Å": 1.2, "lesser_sites_passed": 3}, {"top_eV": 1.53, "neighbours_at_the_top_Å": "O 1.80, O 1.84", "next_site_eV": 1.14, "neighbours_there_Å": "O 1.82, O 1.86, O 2.40", "guest_moves_Å": 1.9, "film's_largest_move_Å": 2.1}, {"top_eV": 3.56, "neighbours_at_the_top_Å": "O 1.80, O 1.97", "next_site_eV": 1.97, "neighbours_there_Å": "O 1.76, O 2.10", "guest_moves_Å": 5.1, "film's_largest_move_Å": 1.4, "lesser_sites_passed": 2}], "film's_bonds_changed_at_the_end": {"broken": {"Ge–O": 6}, "made": {"Ge–O": 6}}, "lasting_change_in_the_film_eV": 6.07}}, "cell 2": {"search": "17 paths that a learned potential proposed, 286 pulls (71 of them drawing together atoms of the film that had lost a bond) and 20 bands met 212 sites and 51 converged saddles, in 16,728 force calls, of which the last 3,797 gained little or nothing.", "barrier_eV": {"r²SCAN": 2.68, "r²SCAN+rVV10": 2.67, "PBEsol": 2.44, "HSE06": 2.78, "DD-PBE0": 3.01}, "r²SCAN": {"lowest_site": {"film's_bonds_changed": {"broken": {"Ge–O": 1}}, "neighbours_Å": "O 1.80, O 2.00, O 2.02", "guest's_Bader_charge_e": 1.41, "cell's_moment_μB": 0, "highest_filled_level": {"over_the_film's_valence_edge_eV": 1.53, "share_on_the_guest": 0.27}, "film's_strain_energy_eV": 5.15, "atoms_within_3.6_Å_of_the_guest_xyz": "O 0.58 1.38 1.00; O 1.41 0.27 -1.40; O -0.92 1.20 -1.34; O -2.86 0.10 1.12; Ge 0.58 1.56 -2.70; Ge 0.46 3.10 1.14; Ge -1.74 2.70 -0.93; Ge 3.09 -0.21 -1.52; O -1.96 -2.55 1.34"}, "highest_top": {"distance_from_the_lowest_site_Å": 5.5, "film's_bonds_changed_since_then": {"broken": {"Ge–O": 2}, "made": {"Ge–O": 2}}, "neighbours_Å": "O 1.77, O 2.04", "guest's_Bader_charge_e": 1.37, "cell's_moment_μB": 0, "film's_strain_energy_eV": 5.98, "atoms_within_3.6_Å_of_the_guest_xyz": "O 1.63 0.18 -0.66; O -0.07 -1.29 -1.59; O 1.08 1.58 1.70; Ge 1.72 -0.97 -2.03; Ge -0.60 -2.96 -1.27; O -2.90 1.27 -1.47; O -2.13 -2.79 -0.52; O 0.59 -3.51 -0.10"}, "hops": [{"top_eV": 2.17, "neighbours_at_the_top_Å": "O 1.89, O 1.89", "next_site_eV": 1.88, "neighbours_there_Å": "O 1.88, O 1.88", "guest_moves_Å": 4.2, "film's_largest_move_Å": 1.6, "lesser_sites_passed": 3}, {"top_eV": 2.68, "top_is": "a site with next to no barrier beside it", "neighbours_at_the_top_Å": "O 1.77, O 2.04", "next_site_eV": 1.51, "neighbours_there_Å": "O 1.88, O 2.04, O 2.08", "guest_moves_Å": 3.2, "film's_largest_move_Å": 2.6, "lesser_sites_passed": 2}, {"top_eV": 1.95, "top_is": "the highest point of a pull or a band, as no saddle converged", "neighbours_at_the_top_Å": "O 1.84, O 2.13, O 2.42", "next_site_eV": 1.3, "neighbours_there_Å": "O 1.85, O 2.06, O 2.28", "guest_moves_Å": 1.0, "film's_largest_move_Å": 1.7, "lesser_sites_passed": 1}, {"top_eV": 2.23, "neighbours_at_the_top_Å": "O 1.89, O 2.06, O 2.31", "next_site_eV": 2.07, "neighbours_there_Å": "O 1.89, O 1.94", "guest_moves_Å": 1.6, "film's_largest_move_Å": 1.0}, {"top_eV": 2.68, "neighbours_at_the_top_Å": "O 1.85, O 1.96", "next_site_eV": 1.93, "neighbours_there_Å": "O 1.92, O 2.00, O 2.06", "guest_moves_Å": 3.8, "film's_largest_move_Å": 0.6, "lesser_sites_passed": 1}], "film's_bonds_changed_at_the_end": {"broken": {"Ge–O": 4}, "made": {"Ge–O": 5}}, "lasting_change_in_the_film_eV": 1.43}}}, "doubts": ["Some of these results are doubtful; see the notes after them."], "notes_on_the_results": {"doubts": ["In cell 1 the guest leaves the film damaged, so a lower way probably exists, which may be a collective one.", "At the highest top in cell 2, in r²SCAN, r²SCAN+rVV10, PBEsol and HSE06, an electron lies in the film, away from the guest.", "In cell 2 the guest leaves the film damaged, so a lower way probably exists, which may be a collective one."]}, "run_times": ["further relaxations at one charge, in r²SCAN at the searches' cutoff, in our DFT code, 2 runs (109 atoms): 98 to 99 s each on one H100.", "a stretch of the search for hops, in r²SCAN at the searches' cutoff, in our DFT code, 4 runs (109 atoms): 337 to 1,128 s each on one H100.", "searches for saddles and their ends with a learned potential, and not DFT, 4 runs (109 atoms): 544 to 673 s each on one shared H100.", "saddles from proposed paths, in r²SCAN at the searches' cutoff, in our DFT code, 2 runs (109 atoms): 320 to 388 s each on one H100.", "bands that could complete a lower chain, in r²SCAN at the searches' cutoff, in our DFT code (109 atoms): 55 s on one H100.", "single points in r²SCAN, with the search for lower states, in our DFT code, 8 runs (108 to 109 atoms): 88 to 1,545 s each on 8 vCPUs (AMD EPYC 9755).", "single points in r²SCAN, then r²SCAN+rVV10, then PBEsol, with the search for lower states, in our DFT code, 5 runs (109 atoms): 183 to 239 s each on 8 vCPUs (AMD EPYC 9755).", "single points in HSE06, then DD-PBE0, with the search for lower states, in our DFT code, 5 runs (109 atoms): 29 to 38 s each on one H100.", "relaxations of the film with the guest taken out, in r²SCAN at the searches' cutoff, in our DFT code, 2 runs (108 atoms): 475 to 502 s each on 4 vCPUs (AMD EPYC 9755)."]}